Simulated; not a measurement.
{"formula": "Hg6Si2O7", "space_group": "C2/m", "property": "point defect", "of": {"defect": "N on O's site", "site": ["O", "4i", 0.1944, 0, 0.8805]}, "method": {"name": "HSE06 supercell at one k-point, with the atoms held where r²SCAN left them after a search in PBEsol, and corrected for its size", "program": "VASP 6.6.1, with our DFT code for the band gap and the permittivities, and pydefect 0.10.1 for the correction"}, "notes": ["VASP then ran HSE06 on three of the defect's structures and on the perfect cell, with the atoms held. Those are the states that were stable in r²SCAN or might become so, and the hybrid hasn't tested any other charge. The valence-band top is the perfect cell's highest level, moved by r²SCAN's step from its k-point to the true top, and the gap of 2.4 eV is HSE06's by our DFT code. These values leave out spin–orbit coupling, which hardly changes the ground state's gap.", "Only the nearest neighbours are listed, so longer bonds may be left out.", "The remaining notes are on the crystal's structure and ground state.", "The gap in r²SCAN is typically 20 to 30% too narrow, by our tests."], "structure": {"cell": {"a": 11.818, "b": 7.634, "c": 6.1, "beta": 111.57}, "sites": [["Hg", "4i", 0.3853, 0, 0.9528], ["Hg", "8j", 0.116, 0.26, 0.5831], ["Si", "4i", 0.1474, 0, 0.1031], ["O", "2a", 0, 0, 0], ["O", "4i", 0.1944, 0, 0.8805], ["O", "8j", 0.1937, 0.1766, 0.262]], "relaxed_in": "r²SCAN", "starting_structure": "a measured one from the Crystallography Open Database"}, "values": {"host_band_gap_eV": 2.36, "stable_charges": [0, -1], "transition_levels": [{"charges": "0/-1", "above_valence_band_eV": 0.85, "below_conduction_band_eV": 1.51}]}, "ground_state": {"method": "r²SCAN", "program": "our DFT code", "energy_above_hull_meV_per_atom": 0, "magnetic_order": "none"}, "notes_on_the_results": {"notes": ["Charges from +1 to −1 were calculated, in a supercell of 60 atoms whose images lie 9.8 Å apart. There, at one mean-value k-point, away from Γ, VASP relaxed eleven defect structures with PBEsol, and then, with r²SCAN, the best at each charge that the defect held. A relaxation stops, often at its first step in the second functional, once it is predicted to gain under 4 meV more in the first or 8 meV in the second, and that gain is counted. One that runs out of steps may have up to 50 meV left. The size correction (after Kumagai and Oba) uses a static permittivity of 10.2 to 12.5 by axis. Of three sites it is on the one that is lowest at a charge of −1, by 0.20 and 1.27 eV in PBEsol. Its other charges were started only there, and on another site its levels may differ.", "As the Fermi level rises through the gap, the defect's charge goes from 0 to −1. (0/−1) lies 0.85 eV above the valence-band top and 1.51 eV below the conduction-band bottom. No positive state was found to be stable in the gap (though the crossing (+1/0) lies only 0.23 eV inside the valence band).", "Counting from the valence-band top, the study from r²SCAN's energies, in the same gap, has (0/−1) at 0.93 eV.", "At a charge of −1, it has 1 Si at 1.72 Å and 1 Hg at 2.10 Å, where O had 1 Si at 1.65 Å and 1 Hg at 2.13 Å. At a charge of 0, with one unpaired electron and 68% of the atoms' spin on one N, it has 1 Si at 1.76 Å and 1 Hg at 2.14 Å, where O had 1 Si at 1.65 Å and 1 Hg at 2.13 Å."], "on_the_method": {"known_error": "Only two deep acceptors' levels were checked, which were 0.06 and 0.13 eV deeper than measured."}}, "run_times": {"this_property": ["Our DFT code, r²SCAN single point, 2 runs (15 atoms): 9 s (36 k-points) and 12 s (150 k-points) on 4 vCPUs.", "Our DFT code, HSE06 single point with band energies (15 atoms, 36 k-points, bands at 4 k-points): 2.0 min on 16 vCPUs (Intel Xeon).", "Our DFT code, r²SCAN single point with band energies (15 atoms, 75 k-points, bands at 4 k-points): 19 s on 4 vCPUs (Intel Xeon).", "Our DFT code, r²SCAN DFPT Γ-point phonons, permittivity and Born charges with their ground state (15 atoms, 60 k-points, further k-points of its own for the field's response): 45 s on 16 vCPUs (AMD EPYC).", "pydefect, finite-size charge corrections, 12 runs: 2 to 4 s each on 4 vCPUs, summing to 33 s.", "Its runs, timed or not, include those on the perfect crystal, and the semilocal search for the defect's structures."]}}